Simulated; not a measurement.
{"formula": "Sr2DyNbO6", "space_group": "P2_1/c", "property": "vacancy", "of": {"defect": "Dy vacancy", "charge": 0}, "method": {"name": "r²SCAN supercell, relaxed in a fixed cell", "program": "our DFT code", "known_error": "In 25 pure metals the vacancy's energy was 0.3 eV from the measured one on average and up to 1.1 eV off, and five vacancies other than O's in compounds with a gap were 0.2 to 1.1 eV too low; no alloy or metallic compound was checked, and of magnetic compounds only two oxides, whose O vacancies were 0.3 and 0.9 eV too high."}, "notes": ["It is in a supercell of 80 atoms that repeats every 11.6 Å.", "The 4f electrons of Dy are held in the core, so a vacancy's electrons or holes can't change their number here. If they do in the real crystal, the vacancy takes less energy.", "In the compound the chemical potential of Dy is at most its element's, and wherever it is lower, the vacancy costs less by as much.", "Only the neutral defect was calculated, though in a crystal with a gap a charged one may cost less.", "The remaining notes are on the crystal's structure and ground state.", "Dy is calculated as trivalent, with its 4f electrons held in the core, so their moment and levels are left out. Its PAW file is pslibrary's, regenerated with an added f projector that was set by agreement with VASP.", "The gap in r²SCAN is usually too narrow, but the 4f levels that are left out, above all Pr's and Tb's, can really lie inside a wide gap, and make the real one narrower still."], "caution": "Some of these results are doubtful; see the notes after them.", "structure": {"cell": {"a": 5.806, "b": 5.887, "c": 10.067, "beta": 125.01}, "sites": [["Sr", "4e", 0.2583, 0.0375, 0.7496], ["Dy", "2a", 0, 0, 0], ["Nb", "2d", 0.5, 0, 0.5], ["O", "4e", 0.1837, 0.0243, 0.2654], ["O", "4e", 0.2676, 0.6968, 0.0416], ["O", "4e", 0.351, 0.2253, 0.0453]], "relaxed_in": "r²SCAN", "starting_structure": "a calculated one from the Open Quantum Materials Database"}, "values": {"formation_energy_with_its_atom_put_in_its_element_eV": 12.72, "the_same_with_no_atom_moved_eV": 15.61, "element_as": "hcp Dy (space group P6_3/mmc; taken without spin, though weak 5d moments would lower that metal by about 20 meV per atom in r²SCAN with 4f frozen)", "change_of_net_moment_without_4f_moments_muB": 1.0}, "ground_state": {"method": "r²SCAN", "program": "our DFT code", "energy_above_hull_meV_per_atom": 0, "magnetic_order_without_4f_moments": "none"}, "notes_on_the_results": {"notes": ["Relaxing moves the nearest atoms: 6 O by between 0.68 Å inwards and 0.22 Å outwards. That counts only the distance from the site, and the whole move is up to 1.53 Å. The distances that shorten by 0.4 Å or more, to under 3.6 Å, are 1 O–O from 3.13 to 1.33 Å, 1 O–Sr from 4.88 to 3.48 Å, 1 Nb–O from 4.31 to 3.14 Å, 1 O–O from 3.23 to 2.81 Å, 1 O–O from 3.54 to 2.89 Å, 1 O–O from 4.17 to 3.03 Å and 1 more, which may include new bonds.", "The crystal's gap in r²SCAN is 3.83 eV, and the vacancy leaves 1.0 electrons in it, about 0.4 eV above the valence band, and 1.0 empty states in it, about 1.5 eV above the valence band. Further filled levels lie up to about 0.2 eV above the valence band.", "Many real oxides, nitrides and halides trap a hole on one or two anions beside a cation's vacancy, and a functional without exact exchange tends to spread it. So such a vacancy's empty levels may lie much deeper in the gap, and nothing here shows that it is a shallow acceptor.", "One Dy lies 8.2 Å away, about as far as the supercell reaches, yet its bond to one O, which is 6.1 Å from the defect, goes from 2.24 to 2.34 Å. So the distortion may be that of the defect and its copies together, and a lone one's may differ. A learned potential (PET-OMat) gave DFT its first guess. It also pushed the atoms around this vacancy to look for other minima, and the lowest that it reached in that way led DFT to the form that counts. Such a search can miss a still lower one. Four further starting structures for DFT had a new bond between two of the vacancy's anions. Those gave no clearly lower form. Also relaxed: the same site from a starting structure with bonded anions, 0.07 eV higher (its largest move is O's 1.65 Å, its shortest new contact is O–O at 1.33 Å and its highest filled level lies about 0.5 eV above the valence band); the same site from a starting structure with bonded anions, 0.12 eV higher (its largest move is O's 1.55 Å, its shortest new contact is O–O at 1.33 Å and its highest filled level lies about 0.7 eV above the valence band); the same site from a starting structure with bonded anions, 0.15 eV higher (its largest move is O's 1.52 Å, its shortest new contact is O–O at 1.33 Å and its highest filled level lies about 0.5 eV above the valence band); the same site from its first guess, 1.48 eV higher."]}, "run_times": {"this_property": ["The learned potential PET-OMat, relaxations of a supercell with a vacancy (79 atoms, 1 defect position): 42 s on 16 vCPUs (Intel Xeon).", "Our DFT code, r²SCAN relaxation in a fixed cell, 13 runs (6 k-points): from 35 s (79 atoms, 5 steps) to 2.8 min (79 atoms, spin-polarised, 7 steps) on 16 vCPUs (AMD EPYC), summing to 21 min.", "Our DFT code, r²SCAN single point, 17 runs (79 atoms, spin-polarised): from 31 s (6 k-points) to 2.6 min (16 k-points) on 16 vCPUs (AMD EPYC), summing to 20 min.", "Our DFT code, r²SCAN single point, 2 runs (20 atoms): 16 s (24 k-points) and 25 s (64 k-points) on 4 vCPUs (AMD EPYC).", "Together these used 11 vCPU-hours.", "Its runs, timed or not, include those on the perfect crystal, but not any shared ones behind its element's energy."]}}